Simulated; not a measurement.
{"formula": "Mg2GaGe", "space_group": "P2_1/m", "property": "electric field gradients and quadrupole couplings", "method": {"name": "r²SCAN", "program": "dft", "known_error": "In our tests on 74 crystals, 83 quadrupole couplings of various elements lay typically 10% from the measured ones, and within 25% four times in five, though small ones can be far off."}, "notes": ["The gradients are for atoms at rest. Vzz is the tensor's principal value of largest size. A coupling is the size of eQVzz/h, for the isotope's tabulated quadrupole moment Q (Stone, IAEA, INDC(NDS)-0833, 2021). A site's number counts its element's sites in the structure's order."], "caution": "Some of these results are doubtful; see the notes after them.", "structure": {"cell": {"a": 5.229, "b": 3.979, "c": 7.82, "beta": 104.01}, "sites": [["Mg", "2e", 0.1994, 0.25, 0.4306], ["Mg", "2e", 0.7043, 0.25, 0.9319], ["Ga", "2e", 0.622, 0.25, 0.2921], ["Ge", "2e", 0.1327, 0.25, 0.7917]], "relaxed_in": "r²SCAN", "starting_structure": "a calculated one from the Alexandria database"}, "values": {"sites": {"Mg1": {"Vzz_1e21_V_per_m2": -0.88, "asymmetry": 0.43, "isotope": "25Mg", "quadrupole_coupling_size_MHz": 4.21, "highest_NQR_line_MHz": 1.22}, "Mg2": {"Vzz_1e21_V_per_m2": -0.61, "asymmetry": 0.63, "isotope": "25Mg", "quadrupole_coupling_size_MHz": 2.93, "highest_NQR_line_MHz": 0.825}, "Ga": {"Vzz_1e21_V_per_m2": -2.21, "asymmetry": 0.86, "Vzz_axis": "towards a neighbouring Mg", "isotope": "69Ga", "quadrupole_coupling_size_MHz": 9.16, "highest_NQR_line_MHz": 5.11}, "Ge": {"Vzz_1e21_V_per_m2": 2.12, "asymmetry": 0.99, "isotope": "73Ge", "quadrupole_coupling_size_MHz": 10.0, "highest_NQR_line_MHz": 1.53}}}, "ground_state": {"method": "r²SCAN", "program": "dft", "energy_above_hull_meV_per_atom": 80, "magnetic_order": "none"}, "notes_on_the_results": {"notes": ["By Löwdin's projections, Ga's p orbital along the axis of Vzz holds 1.05 electrons, and the two across it 0.99 each on average. These counts move charge from anions to cations, so they compare only between sites with like neighbours, and to about 0.03 electron. In our tests an imbalance of under 0.2 electron followed the gradient poorly.", "At Mg1, Mg2 and Ge, a coarser mesh of k-points may change the gradient by up to a quarter, or by 0.04 × 10²¹ V/m² where it is small.", "Where the asymmetry is near 1, Vzz's sign and axis say little."]}, "run_times": {"this_property": ["r²SCAN single point with electric field gradients, 2 runs (8 atoms): 24 s (1,188 k-points) and 30 s (2,464 k-points) on 16 vCPUs (Intel Xeon).", "r²SCAN single point (8 atoms, 560 k-points): 21 s on 16 vCPUs (Intel Xeon).", "Together these used 20 vCPU-minutes."]}}